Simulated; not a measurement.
{"formula": "Lu3Al5O12", "space_group": "Ia-3d", "property": "surface energy and band edges", "of": {"face": "(1 1 0)", "termination": "half a plane of Al, with O at 0.19 Å beneath it as cut"}, "method": {"name": "r²SCAN on a slab, with HSE06 for the band edges that are marked so", "program": "dft", "known_error": "In our tests on ten faces, ionisation energies were on average 0.4 eV off in HSE06 and 0.8 in r²SCAN, and up to 1.1 and 1.7 too low (MgO), and seven faces' affinities 0.3 and 0.4 eV off on average, and up to 0.9 and 1.2; the surface energy is untested."}, "notes": ["The band edges are the crystal's own, and leave out the face's states in the gap.", "The cut leaves half of one plane on each side, and a face that ends in a whole plane can have very different values.", "The cut breaks 16.0 Al–O (1.76 to 1.92 Å) and 8.0 Lu–O (2.28 to 2.40 Å) bonds per nm², for the two new faces together.", "The slab is bare and stoichiometric. A learned potential (PET-OMat) chose its cut and starting positions, from which r²SCAN relaxed it, with its middle held. A reconstruction may have been missed.", "The remaining notes are on the crystal's structure and ground state.", "The gap in r²SCAN is typically 20 to 30% too narrow, by our tests."], "caution": "Some of these results are doubtful; see the notes after them.", "values": {"surface_energy_J_per_m2": 2.4, "ionisation_energy_eV": 7.29, "electron_affinity_eV": 2.0, "ionisation_energy_hse06_eV": 8.24, "electron_affinity_hse06_eV": 1.6, "gap_at_face_eV": 3.23, "filled_surface_states_above_valence_top_eV": 1.38, "empty_surface_states_below_conduction_bottom_eV": 0.67, "tensile_surface_stress_averaged_over_directions_N_per_m": -0.5, "outer_atoms_move_out_from_slab_middle_A": {"Al": {"least": -1.41, "greatest": -0.3}}}, "structure": {"cell": {"a": 11.898}, "sites": [["Lu", "24c", 0.125, 0, 0.25], ["Al", "16a", 0, 0, 0], ["Al", "24d", 0.375, 0, 0.25], ["O", "96h", 0.0298, 0.0522, 0.6495]], "relaxed_in": "r²SCAN", "starting_structure": "a calculated one from the Materials Project", "slab": {"atoms": 240, "thickness_A": 25.2, "surface_cell": {"a": 10.3, "b": 10.3, "gamma": 109.5}}}, "ground_state": {"method": "r²SCAN", "program": "dft", "energy_above_hull_meV_per_atom": 0, "magnetic_order": "none"}, "notes_on_the_results": {"notes": ["Relaxing forms new Al–O bonds of 1.80 Å in place of severed ones.", "It moves O atoms by up to 1.9 Å, so the values are of a face that has rearranged, and may no longer end as it was cut.", "Another cut of this face, which the learned potential puts about as low or lower, wasn't calculated to the end or failed a check."]}, "run_times": {"this_property": ["The learned potential PET-OMat, first guess at the structure, which DFT may not use (80 atoms): 11 s on 4 vCPUs (AMD EPYC).", "The learned potential PET-OMat, screening and relaxations of candidate slabs, 4 runs: from 9 s (at most 128 atoms) to 7.3 min (at most 200 atoms, 2 faces) on 16 vCPUs, summing to 12 min.", "r²SCAN single point, 11 runs: from 50 s (160 atoms, 4 k-points, cell with vacuum) to 14 min (240 atoms, 36 k-points, cell with vacuum) on 16 vCPUs (AMD EPYC), summing to 46 min.", "r²SCAN single point (240 atoms, 36 k-points, cell with vacuum): 22 min on 32 vCPUs (Intel Xeon).", "r²SCAN single point, 4 runs: from 28 s (80 atoms, 12 k-points) to 9.1 min (80 atoms, 275 k-points) on 4 vCPUs (AMD EPYC), summing to 13 min.", "r²SCAN relaxation in a fixed cell (160 atoms, 4 k-points, cell with vacuum, 13 steps): 3.8 min on 16 vCPUs (AMD EPYC).", "r²SCAN relaxation in a fixed cell, 3 runs (4 k-points, cell with vacuum): from 94 s (160 atoms, 7 steps) to 3.7 min (240 atoms, 7 steps) on 16 vCPUs (AMD EPYC), summing to 8.0 min.", "r²SCAN single point with band energies, 2 runs (240 atoms, 4 k-points, bands at 14 k-points, cell with vacuum): 7.6 to 8.9 min each on 16 vCPUs (AMD EPYC).", "r²SCAN single point with band energies (80 atoms, 2×2×2 k-mesh, bands at 1 k-point): 22 s on 4 vCPUs (AMD EPYC).", "HSE06 single point (80 atoms, 2×2×2 k-mesh): 35 s on 16 vCPUs (AMD EPYC).", "HSE06 single point, 2 runs (160 atoms, 4 k-points, cell with vacuum): 9.2 to 9.8 min each on 16 vCPUs (AMD EPYC).", "Together these used 41 vCPU-hours.", "These runs were for 4 cuts of its faces together."]}}